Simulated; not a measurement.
{"formula": "Ca2In5Sn5", "space_group": "P-1", "property": "relaxed structure and formation energy", "method": {"name": "r²SCAN", "program": "dft", "known_error": "On alloys and other crystals with few anions or none in our tests, it missed measured formation enthalpies by 0.05 eV per atom and volumes by 1.5% on average. Its competing phases and elements may have used any of our builds. Put on one zero, their energies agreed within 0.13 meV per atom in nine of ten, but about one magnetic run in fifty ended in another state."}, "notes": ["The values with spin–orbit coupling rest on a further run, with no atom moved. All the others leave it out.", "The hull is built from a list of measured and predicted phases of these elements, in the same method. Most of those were relaxed by a learned potential and then loosely by DFT, which in a few left the potential's cell as it was.", "The states at the Fermi level are averaged over about 0.1 eV.", "A label such as In1 counts that element's sites, in the structure's order.", "The crystal's structure is within 0.1 Å of space group C2/m.", "The formation energy is relative to fcc Ca, tetragonal In and grey Sn.", "Our list of phases has no other structure of this formula, so none was compared.", "r²SCAN puts grey tin, the reference for Sn, about 0.1 eV per atom too far below white tin, the metal (against the real difference in Mehl et al., arXiv:2010.07168). So a metal's formation energy can be about 0.1 eV too high for each Sn atom, as our fit to measured intermetallics also finds, with a wide scatter. That changes its energy above the hull only where elemental Sn is a competing phase."], "caution": "Some of these results are doubtful; see the notes after them.", "structure": {"cell": {"a": 4.465, "b": 6.962, "c": 11.749, "alpha": 73.63, "beta": 79.12, "gamma": 71.56}, "sites": [["Ca", "2i", 0.0616, 0.621, 0.2559], ["In", "1a", 0, 0, 0], ["In", "2i", 0.1635, 0.172, 0.4998], ["In", "2i", 0.2621, 0.7744, 0.7019], ["Sn", "1h", 0.5, 0.5, 0.5], ["Sn", "2i", 0.3294, 0.3717, 0.9685], ["Sn", "2i", 0.3883, 1.0267, 0.1943]], "relaxed_in": "r²SCAN", "before_relaxation": {"source": "a calculated one from the Alexandria database", "space_group": "P-1", "cell": {"a": 5.09, "b": 6.574, "c": 11.091, "alpha": 75.55, "beta": 78.92, "gamma": 68.06}, "sites": [["Ca", "2i", 0.0951, 0.597, 0.2518], ["In", "1a", 0, 0, 0], ["In", "2i", 0.1753, 0.1638, 0.4925], ["In", "2i", 0.2275, 0.7752, 0.7283], ["Sn", "1h", 0.5, 0.5, 0.5], ["Sn", "2i", 0.3241, 0.3672, 0.9754], ["Sn", "2i", 0.4157, 0.9783, 0.2208]]}}, "values": {"formation_energy_eV_per_atom": -0.215, "energy_above_hull_meV_per_atom": 82, "cohesive_energy_eV_per_atom": 2.92, "band_gap_eV": 0.0, "states_at_fermi_level_per_eV_per_atom": 0.44, "unenhanced_sommerfeld_coefficient_mJ_per_K2_per_mol_of_atoms": 1.03, "density_g_per_cm3": 6.27, "volume_Å3_per_atom": 27.54, "magnetic_order": "none", "formation_energy_with_spin_orbit_eV_per_atom": -0.217, "band_gap_with_spin_orbit_eV": 0.0, "states_at_fermi_level_with_spin_orbit_per_eV_per_atom": 0.44, "dimensions_of_bonding": 3, "is_polar": false, "nearest_neighbours_Å": {"In–Sn": 2.98, "Sn–Sn": 2.99, "In–In": 3.07, "Ca–In": 3.37}, "neighbours": {"Ca": "5 In at 3.37 to 3.57 Å and 8 Sn (6 at 3.41 to 3.53 and 2 at 4.04 to 4.15 Å) [1 more In at 4.14 Å]", "In1": "8 Sn at 3.19 to 3.28 Å and 2 Ca at 3.39 Å", "In2": "5 In at 3.07 to 3.20 Å, 2 Sn at 3.11 and 3.12 Å and 2 Ca at 3.41 and 3.57 Å", "In3": "4 Sn at 2.98 to 3.55 Å, 3 In (1 at 3.07, 1 at 3.18 and 1 at 3.19 Å) and 2 Ca at 3.37 and 3.39 Å", "Sn1": "6 In (2 at 3.11, 2 at 3.12 and 2 at 3.27 Å) and 4 Ca at 3.53 Å", "Sn2": "4 Sn (3 at 2.99 to 3.02 and 1 at 3.58 Å), 3 In (1 at 3.27, 1 at 3.28 and 1 at 3.55 Å) and 3 Ca (2 at 3.41 and 1 at 4.04 Å)", "Sn3": "4 In at 2.98 to 3.20 Å, 2 Sn at 3.02 and 3.58 Å and 2 Ca at 3.42 and 3.44 Å"}, "lowest_mixture_of_other_formulas": [{"formula": "CaIn2", "space_group": "P6_3/mmc", "share_of_atoms": 0.5, "formation_energy_eV_per_atom": -0.594, "structure_is_from": "the Materials Project"}, {"formula": "Sn", "share_of_atoms": 0.417}, {"formula": "In", "share_of_atoms": 0.083}], "energy_above_that_mixture_meV_per_atom": 82}, "notes_on_the_results": {"notes": ["DFT reaches this structure both by itself and after a learned potential has taken the relaxation's first steps. No distortion of lower symmetry was looked for, except any that an order of spins or orbitals brings, so the crystal may be unstable against one.", "The crystal's relaxation moved far from the starting structure.", "No moments survive from a start with parallel spins."]}, "run_times": {"relaxation_and_ground_state": ["The learned potential PET-MAD, first guess at the structure, which DFT may not use (12 atoms): 19 s on 4 vCPUs (AMD EPYC).", "r²SCAN single point, 2 runs (12 atoms, spin-polarised): 34 s (30 k-points) and 38 s (32 k-points) on 4 vCPUs (Intel Xeon).", "r²SCAN single point, 2 runs (12 atoms, 120 k-points, light settings): 9 s and 20 s (spin-polarised) on 16 vCPUs.", "r²SCAN relaxation, 5 runs (12 atoms): from 9 s (48 k-points, 2 steps) to 71 s (308 k-points, 5 steps) on 16 vCPUs, summing to 2.4 min.", "r²SCAN single point with band energies (12 atoms, 162 k-points, bands at 394 k-points): 49 s on 16 vCPUs (Intel Xeon).", "r²SCAN single point with density of states (12 atoms, 72 k-points, 576-point k-mesh for the density of states): 20 s on 16 vCPUs (Intel Xeon).", "r²SCAN+SOC single point with density of states (12 atoms, 72 k-points, 576-point k-mesh for the density of states): 1.8 min on 16 vCPUs (Intel Xeon).", "Together these used 99 vCPU-minutes."]}}